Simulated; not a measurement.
{"formula": "CeAuBr6", "space_group": "C2/m", "property": "effective masses", "method": {"name": "r²SCAN+rVV10 without spin–orbit coupling or phonons, as the bare bands' conductivity masses, averaged over each edge's carriers at 300 K", "program": "The DFT code and BoltzTraP2 26.3.1"}, "notes": ["A carrier's mass is the harmonic mean over directions.", "The distance to the next band is the least at one k-point, among the states within 0.1 eV of the edge.", "The moments are held in their order, which a real crystal may have lost at 300 K. Another order, even of nearly the same energy, can halve or double a heavy mass.", "Values are capped at 50 mₑ. A heavier mass is only rough, and the interpolation's noise can make it far too light.", "The remaining notes are on the crystal's structure and ground state.", "r²SCAN leaves the 4f electron of trivalent Ce at the Fermi level, which can make an insulator a metal. A partly filled 4f shell has several states in r²SCAN, and a calculation can end in one that is up to 0.1 eV per atom above the lowest.", "Without a U, the gap in r²SCAN+rVV10 of a compound with moments on an open d shell can be several times too narrow.", "r²SCAN+rVV10 can choose the wrong magnetic order, or give one to a crystal that really has none."], "caution": "Some of these results are doubtful; see the notes after them.", "values": {"electron_mass_mₑ": 3.4, "electron_masses_by_direction_mₑ": {"at 3° from c": 1.8, "along b": 3.2, "at 3° from the normal to the bc plane": "over 50"}, "electron_density_of_states_mass_mₑ": 5.1, "effective_density_of_conduction_states_at_300_K_per_cm3": 2.9e+20, "distance_to_the_next_conduction_band_of_its_spin_eV": 0.03, "hole_mass_mₑ": 1.8, "hole_masses_by_direction_mₑ": {"along c": 0.88, "along b": 1.9, "normal to the bc plane": "over 50"}, "hole_density_of_states_mass_mₑ": 3.2, "effective_density_of_valence_states_at_300_K_per_cm3": 1.5e+20, "distance_to_the_next_valence_band_of_its_spin_eV": 0.73}, "structure": {"cell": {"a": 6.876, "b": 11.236, "c": 6.899, "beta": 99.72}, "sites": [["Ce", "2a", 0, 0, 0], ["Au", "2c", 0, 0, 0.5], ["Br", "4i", 0.3567, 0, 0.2379], ["Br", "8j", 0.1414, 0.1657, 0.7417]], "relaxed_in": "r²SCAN+rVV10", "starting_structure": "a calculated one from the Alexandria database"}, "ground_state": {"method": "r²SCAN+rVV10", "program": "dft", "energy_above_hull_meV_per_atom": 90, "magnetic_order": "antiferromagnetic"}, "notes_on_the_results": {"notes": ["Electrons: 1.83 mₑ at 3° from c, 3.20 along b and 70 at 3° from the normal to the bc plane, with a harmonic mean of 3.43. Their density-of-states mass, with all bands and valleys, is 5.09 mₑ. At the edge's own wavevector, the next band of its spin lies 0.20 eV higher. Among the states within 0.1 eV of the edge, that vertical distance falls to about 0.03 eV.", "Holes: 0.88 mₑ along c, 1.86 along b and 100 normal to the bc plane, with a harmonic mean of 1.78. Their density-of-states mass, with all bands and valleys, is 3.25 mₑ. At the edge's own wavevector, the next band of its spin lies 0.93 eV lower. Among the states within 0.1 eV of the edge, that vertical distance falls to about 0.73 eV.", "The gap of these bands, 0.22 eV, is well under HSE06's, 0.97, so their edges may be other states than the real ones, or have other shapes.", "The conduction band may be cerium's 4f, which r²SCAN misplaces.", "The magnetic cell is twice as large as the crystal's primitive cell. That folds the bands, so the next band can be the same one, brought from another wavevector.", "The remaining notes are on the crystal's structure and ground state.", "Its Ce comes out tetravalent, with no moment, which is doubtful in a compound without N, O, F or Cl: in our tests Ce was trivalent in all 30 such compounds that had a gap and a measured structure, though most of their formulas ask for that. So the real crystal, if it exists, may have moments on Ce, and then a narrower gap or none, whatever the method's usual error."], "on_the_method": {"known_error": "We have no test on magnets or on bands as narrow as its electrons', whose masses depend strongly on the functional, and whose real carriers often hop as small polarons."}}, "run_times": {"this_property": ["r²SCAN+rVV10 single point with band energies, 5 runs (16 atoms, 180 k-points, spin-polarised): from 46 s (bands at 39 k-points) to 2.0 min (bands at 320 k-points) on 16 vCPUs, summing to 7.0 min.", "BoltzTraP2, band interpolation and Boltzmann transport (16 atoms, 18 bands, 519 irreducible k-points): 7 s on 4 vCPUs (AMD EPYC).", "Together these used 1.9 vCPU-hours."]}}